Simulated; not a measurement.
{"property": "core-level binding energies and their shifts (XPS)", "surface": "amorphous Al₂O₃ with 7.2 OH per nm²", "species": "Hf(NEtMe)4 (tetrakis(ethylmethylamido)hafnium), adsorbed whole. 1 of its N is bonded to 1 Al of the surface; its Hf is bonded to 1 O of the surface. It accepts 2 hydrogen bonds.", "structure_from": "r²SCAN+rVV10 in our DFT code relaxed it, after a search with a learned potential. It's the lowest structure found in which the adsorbate stays whole, but the search also met a lower product of a reaction. In that functional it lies at -1.91 eV from the clean slab and the free adsorbate.", "series": ["Core levels after adsorption of compounds of Hf on amorphous Al₂O₃ with 7.2 OH per nm², changing the ligands", "Core levels after adsorption of Hf(NEtMe)4 on hydroxylated amorphous oxides, changing the oxide"], "slab": "The slab was cut from a glass that the learned potential PET-MAD-S 1.6 quenched from the melt, and that r²SCAN+rVV10 relaxed to zero stress. Its lower part is held, and carries three split water molecules. That potential placed the water, and annealed the slab, and r²SCAN+rVV10 then chose among several forms. The cell holds 2 copies of that patch, and the counts and areas in its description are for one. Here its cell has 72 Al, 122 O, 60 H, Hf, 12 C and 4 N in all, on 2.22 nm², which makes 0.45 of the added species per nm². This is one patch of 1.1 nm² of one glass, whose sites differ from each other and from other patches'. The clean face is metastable, as a rearranged form of a slab of 111 atoms lies about 1.0 eV lower in r²SCAN+rVV10.", "definition": "A binding energy is the energy that takes one electron out of that atom's core shell, with the other electrons relaxed and the nuclei held, as in the main line of an X-ray photoelectron spectrum (XPS). It counts from the clean face's vacuum level, with the substrate's own lines held where they are on the clean face, as spectra are aligned in practice. A measured spectrum counts from the sample's Fermi level, and so lies several eV lower, so it's the distances between the lines here, the substrate's included, that compare with one. A shift is this line less the other, so that a positive one is a higher binding energy. Its initial-state part is the change in the depth of the shell's Kohn–Sham level without a hole, and its final-state part is the rest, which is negative where the hole is better screened. Satellites, multiplets and vibrations are left out.", "method": "Plane-wave PAW DFT in VASP 6.6.1, in r²SCAN, HSE06 and PBEsol, all on that one structure, with a cutoff of 450 eV, real-space projectors, Gaussian smearing of 0.05 eV, the Γ point, and the Coulomb kernel cut off across the vacuum. The PAW files are Al_GW, O, H, Hf_sv_GW, C and N_GW. Each energy is the difference of two self-consistent total energies, with and without the hole (ΔSCF). The hole is spherical and has no spin, and the rest of the core is frozen. The runs have no spin. The electron leaves the slab. Our own classical correction turns the thin slab, with a hole in every cell, into a thick solid with one hole. It treats the hole as a charge in a layered dielectric (after Komsa and Pasquarello, Phys. Rev. Lett. 110, 095505, 2013), whose permittivity is the slab's own answer to a field in r²SCAN. With a hole the bands' fillings are held, with few or no empty bands, so VASP's warnings of too few bands and of their order are expected. The energy is minimised until a step gains under 3 meV, or for at most 16 steps (twice, if those still gain over 30), in PBEsol from the ground state's orbitals, and then in each other functional from the last one's. That aims at the state which grows out of the ground state, though where the hole pulls an empty level down, electrons can drift into it. Charges are Bader's, from critic2, and count the hole's own. They're only a rough guide to a shift, since a hole makes its atom's basin swell, and the border between two atoms of one element moves easily. So a species' gain of Bader electrons overstates what the hole draws from the slab, most of all where its atom is bonded to the surface. A bond here is a distance within about 0.4 Å of the sum of two covalent radii.", "scale": "The calculation gives only differences, so each functional is made to match one measured line of each element, which no shift depends on: Hf 4f7/2 at 14.2 eV from the Fermi level in hafnium (as given by the X-Ray Data Booklet), with HSE06 made to match r²SCAN on HfCl4 gas instead; N 1s at 405.52 eV in NH3 gas (as given by Jana and Herbert, 2023); C 1s at 290.84 eV in CH4 gas (as given by Wang and Chong, 2025); O 1s at 539.9 eV in H2O gas (as given by Ozaki et al., 2016); Al 2p3/2 at 72.7 eV from the Fermi level in aluminium (as given by Preobrajenski et al., 2021), with HSE06 made to match r²SCAN on AlCl3 gas instead. ", "known_errors": "Our lab check was on OH, water and small molecules on oxides, half of them on TiO₂. r²SCAN missed 14 measured shifts between two lines of one element in one sample by 0.30 eV on average, or 11% of their mean size (HSE06 by 0.31 eV and PBEsol by 0.29 eV), and by 1.1 at most, and had the right sign in 14 of the 14 of 0.2 eV or more. It missed 4 distances between lines of unlike elements by 0.34 eV on average, or 0.16% (HSE06 by 0.26 eV and PBEsol by 0.53 eV), and by 0.5 at most. That met our own marks. It had no case like this one, with such a species on this sort of substrate, so these values' errors may be larger. A transition metal's own line in a compound is less sure: r²SCAN missed 6 measured shifts of Ti, Cr, Fe and Co between gases by 0.45 eV on average, or 18% (HSE06 by 0.30 eV). The scale of Hf and Al is set in a metallic crystal, and carries over to other materials less well. On such scales r²SCAN's binding energies of gases were off from measurements by -0.1 to +0.1 eV for Sn, -1.2 to -0.3 eV for Ti, -1.1 to -0.3 eV for Cr, +0.3 to +0.4 eV for Fe and +0.2 to +0.9 eV for Co (at most 0.3%), and no other element was tested. A distance between such a line and another element's has that error too, and shifts between like compounds should be surer. On the molecules by which we chose the PAW files, r²SCAN's shifts differed on average from those of all-electron PySCF, whose whole core relaxes, by 0.04 eV for Hf (2%; 3 molecules; 0.25 eV in the final-state part alone), 0.04 eV for N (1%; 8 molecules; 0.02 eV in the final-state part alone), 0.05 eV for C (1%; 10 molecules; 0.03 eV in the final-state part alone), 0.03 eV for O (2%; 8 molecules; 0.05 eV in the final-state part alone) and 0.15 eV for Al (6%; 6 molecules; 0.09 eV in the final-state part alone). In tests on a few insulators and semiconductors, a line moved by 0.03 eV on average and 0.16 at most with the holes twice as far apart, at the same coverage (21 holes, in PBEsol); by 0.03 eV on average and 0.10 at most with a thicker slab (9 holes, in PBEsol); by 0.01 eV on average and 0.08 at most with a finer k-mesh (15 holes, in PBEsol); by 0.03 eV on average and 0.13 at most with a cutoff of 600 eV and exact projectors (9 holes, in r²SCAN). Between our thin slabs of one compound, the distance of the substrate's own lines from each other varies by up to about 0.4 eV (0.7 in SrTiO₃). No shift of a surface species from a free molecule was checked against measurements, and such a one also has the error of the face's vacuum level. The lines are for this coverage, and include the field of the species in the other cells. In three PBEsol tests outside metals, a quarter of the coverage moved a line by 0.14 to 0.37 eV, or 14 to 27% of the species' change to the vacuum level. A line also depends on its structure: bonds 0.02 Å shorter moved one molecule's Hf 4f by 0.22 eV.", "substrate": {"about": "Its own lines are of a hole on one atom near the clean slab's middle, which is only 5 Å under its outermost atoms, moved by their initial-state shifts to the mean of that element's atoms there.", "binding_energy_eV": {"Al 2p3/2": {"r²SCAN": 79.2, "HSE06": 79.16, "PBEsol": 78.93}, "O 1s": {"r²SCAN": 536.03, "HSE06": 535.99, "PBEsol": 536.04}}, "standard_deviation_of_those_atoms'_levels_in_r²SCAN_eV": {"Al": 0.38, "O": 0.44}, "electronic_permittivity_in_the_slab's_middle_in_r²SCAN": 2.8, "change_of_the_vacuum_level_from_the_clean_face's_in_r²SCAN_eV": -0.44}, "lines": [{"line": "Hf 4f7/2", "atom": "Hf1", "which_is": "Hf in Hf(NEtMe)4, bonded to 4 N, and to O of the surface", "atoms_like_it_with_itself": 1, "bond_lengths_ang": {"N": [2.02, 2.03, 2.07, 2.28], "surface O": [2.57]}, "height_over_the_clean_face's_outermost_heavy_atom_ang": 1.2, "binding_energy_eV": {"r²SCAN": 20.88, "HSE06": 20.91, "PBEsol": 20.56}, "shifts": [{"from": "free Hf(NEtMe)4's Hf bonded to 4 N", "eV": {"r²SCAN": 0.75, "HSE06": 0.78, "PBEsol": 0.7}, "initial-state_part_in_r²SCAN_eV": 1.37, "final-state_part_in_r²SCAN_eV": -0.62}], "in_r²SCAN": {"bader_charge_without_and_with_the_hole_e": [2.38, 2.36], "species'_gain_of_bader_electrons_with_the_hole": 0.12, "correction_for_the_hole's_images_already_included_eV": 1.97}}, {"line": "N 1s", "atom": "N2", "which_is": "N in Hf(NEtMe)4, bonded to 2 C and Hf, and to Al of the surface", "atoms_like_it_with_itself": 1, "bond_lengths_ang": {"C": [1.48, 1.49], "Hf": [2.28], "surface Al": [1.97]}, "height_over_the_clean_face's_outermost_heavy_atom_ang": 0.1, "binding_energy_eV": {"r²SCAN": 403.31, "HSE06": 403.45, "PBEsol": 403.43}, "shifts": [{"from": "free Hf(NEtMe)4's N bonded to 2 C and Hf", "eV": {"r²SCAN": 0.53, "HSE06": 0.61, "PBEsol": 0.48}, "initial-state_part_in_r²SCAN_eV": 1.06, "final-state_part_in_r²SCAN_eV": -0.53}], "in_r²SCAN": {"bader_charge_without_and_with_the_hole_e": [-1.39, -1.26], "species'_gain_of_bader_electrons_with_the_hole": 0.12, "correction_for_the_hole's_images_already_included_eV": 1.88}}, {"line": "C 1s", "atom": "C3", "which_is": "C in Hf(NEtMe)4, bonded to 3 H and N", "atoms_like_it_with_itself": 4, "bond_lengths_ang": {"H": [1.1, 1.1, 1.1], "N": [1.46]}, "height_over_the_clean_face's_outermost_heavy_atom_ang": 3.1, "binding_energy_eV": {"r²SCAN": 290.58, "HSE06": 290.61, "PBEsol": 290.54}, "shifts": [{"from": "free Hf(NEtMe)4's C bonded to 3 H and N (the mean of 4 such atoms, at 290.79 eV in r²SCAN, which lie from 290.73 to 290.92)", "eV": {"r²SCAN": -0.21, "HSE06": -0.2, "PBEsol": -0.22}, "initial-state_part_in_r²SCAN_eV": 0.43, "final-state_part_in_r²SCAN_eV": -0.64}], "in_r²SCAN": {"bader_charge_without_and_with_the_hole_e": [0.32, -0.78], "species'_gain_of_bader_electrons_with_the_hole": 0.08, "range_of_the_like_atoms'_initial-state_shifts_from_this_one_eV": [-0.21, 0.33], "correction_for_the_hole's_images_already_included_eV": 2.04}}, {"line": "N 1s", "atom": "N4", "which_is": "N in Hf(NEtMe)4, bonded to 2 C and Hf", "atoms_like_it_with_itself": 3, "bond_lengths_ang": {"C": [1.46, 1.46], "Hf": [2.02]}, "height_over_the_clean_face's_outermost_heavy_atom_ang": 2.9, "binding_energy_eV": {"r²SCAN": 402.88, "HSE06": 402.92, "PBEsol": 403.07}, "shifts": [{"from": "free Hf(NEtMe)4's N bonded to 2 C and Hf", "eV": {"r²SCAN": 0.14, "HSE06": 0.12, "PBEsol": 0.14}, "initial-state_part_in_r²SCAN_eV": 0.72, "final-state_part_in_r²SCAN_eV": -0.58}], "in_r²SCAN": {"bader_charge_without_and_with_the_hole_e": [-1.28, -1.2], "species'_gain_of_bader_electrons_with_the_hole": 0.09, "range_of_the_like_atoms'_initial-state_shifts_from_this_one_eV": [-0.12, 0.21], "correction_for_the_hole's_images_already_included_eV": 2.03}}, {"line": "C 1s", "atom": "C5", "which_is": "C in Hf(NEtMe)4, bonded to 2 H, N and C", "atoms_like_it_with_itself": 4, "bond_lengths_ang": {"H": [1.1, 1.1], "N": [1.49], "C": [1.52]}, "height_over_the_clean_face's_outermost_heavy_atom_ang": 0.5, "binding_energy_eV": {"r²SCAN": 290.59, "HSE06": 290.65, "PBEsol": 290.55}, "shifts": [{"from": "free Hf(NEtMe)4's C bonded to 2 H, N and C", "eV": {"r²SCAN": -0.23, "HSE06": -0.2, "PBEsol": -0.28}, "initial-state_part_in_r²SCAN_eV": 0.61, "final-state_part_in_r²SCAN_eV": -0.84}], "in_r²SCAN": {"bader_charge_without_and_with_the_hole_e": [0.29, -0.8], "species'_gain_of_bader_electrons_with_the_hole": 0.09, "range_of_the_like_atoms'_initial-state_shifts_from_this_one_eV": [-0.3, 0.14], "correction_for_the_hole's_images_already_included_eV": 1.89}}, {"line": "C 1s", "atom": "C6", "which_is": "C in Hf(NEtMe)4, bonded to 3 H and C", "atoms_like_it_with_itself": 1, "bond_lengths_ang": {"H": [1.09, 1.09, 1.09], "C": [1.53]}, "height_over_the_clean_face's_outermost_heavy_atom_ang": 2.3, "binding_energy_eV": {"r²SCAN": 289.63, "HSE06": 289.65, "PBEsol": 289.64}, "shifts": [{"from": "free Hf(NEtMe)4's C bonded to 3 H and C", "eV": {"r²SCAN": -0.47, "HSE06": -0.47, "PBEsol": -0.47}, "initial-state_part_in_r²SCAN_eV": 0.13, "final-state_part_in_r²SCAN_eV": -0.6}], "in_r²SCAN": {"bader_charge_without_and_with_the_hole_e": [-0.04, -1.13], "species'_gain_of_bader_electrons_with_the_hole": 0.06, "correction_for_the_hole's_images_already_included_eV": 1.99}}, {"line": "C 1s", "atom": "C7", "which_is": "C in Hf(NEtMe)4, bonded to 3 H and C", "atoms_like_it_with_itself": 3, "bond_lengths_ang": {"H": [1.09, 1.09, 1.09], "C": [1.53]}, "height_over_the_clean_face's_outermost_heavy_atom_ang": 5.2, "binding_energy_eV": {"r²SCAN": 290.11, "HSE06": 290.13, "PBEsol": 290.12}, "shifts": [{"from": "free Hf(NEtMe)4's C bonded to 3 H and C", "eV": {"r²SCAN": 0.01, "HSE06": 0.01, "PBEsol": 0.01}, "initial-state_part_in_r²SCAN_eV": 0.57, "final-state_part_in_r²SCAN_eV": -0.56}], "in_r²SCAN": {"bader_charge_without_and_with_the_hole_e": [-0.07, -1.08], "species'_gain_of_bader_electrons_with_the_hole": 0.07, "range_of_the_like_atoms'_initial-state_shifts_from_this_one_eV": [-0.04, 0.02], "correction_for_the_hole's_images_already_included_eV": 2.17}}, {"line": "O 1s", "atom": "O8", "which_is": "surface O bonded to H and 2 Al, and to Hf of the species", "atoms_like_it_with_itself": 1, "bond_lengths_ang": {"H": [1.0], "Al": [1.91, 1.96], "species Hf": [2.57]}, "hydrogen_bonds": ["donated to O, 1.67 Å from the H"], "height_over_the_clean_face's_outermost_heavy_atom_ang": -1.2, "binding_energy_eV": {"r²SCAN": 537.18, "HSE06": 537.15, "PBEsol": 537.11}, "shifts": [{"from": "the substrate's own line", "eV": {"r²SCAN": 1.15, "HSE06": 1.16, "PBEsol": 1.07}, "initial-state_part_in_r²SCAN_eV": 1.03, "final-state_part_in_r²SCAN_eV": 0.12}], "in_r²SCAN": {"bader_charge_without_and_with_the_hole_e": [-1.53, -0.92], "correction_for_the_hole's_images_already_included_eV": 1.8}}, {"line": "Al 2p3/2", "atom": "Al9", "which_is": "surface Al bonded to 4 O, and to N of the species", "atoms_like_it_with_itself": 1, "bond_lengths_ang": {"O": [1.82, 1.88, 1.96, 1.97], "species N": [1.97]}, "height_over_the_clean_face's_outermost_heavy_atom_ang": -1.8, "binding_energy_eV": {"r²SCAN": 79.42, "HSE06": 79.4, "PBEsol": 79.12}, "shifts": [{"from": "the substrate's own line", "eV": {"r²SCAN": 0.22, "HSE06": 0.24, "PBEsol": 0.19}, "initial-state_part_in_r²SCAN_eV": 0.33, "final-state_part_in_r²SCAN_eV": -0.11}], "in_r²SCAN": {"bader_charge_without_and_with_the_hole_e": [2.5, 2.9], "correction_for_the_hole's_images_already_included_eV": 1.76}}], "agreement_of_the_functionals": {"shifts_whose_sign_they_agree_on": 8, "shifts_whose_sign_they_disagree_on": 0, "other_shifts_within_0.1_eV_of_zero_in_one_or_more": 1, "their_mean_span": "0.06 eV, or 13% of the shifts' mean size"}, "clean_face's_top_atoms'_binding_energies_in_r²SCAN_eV": ["O bonded to H and 2 Al, 1.3 Å deep: 537.32", "O bonded to H and 2 Al, 2.4 Å deep: 537.54", "Al bonded to 5 O, 1.4 Å deep: 79.40", "Al bonded to 5 O, 3.2 Å deep: 79.84", "O bonded to H and Al, 0.0 Å deep: 536.31", "O bonded to H and Al, 0.5 Å deep: 537.19", "O bonded to H and 3 Al, 2.9 Å deep: 537.35", "Al bonded to 6 O, 2.8 Å deep: 79.67", "O bonded to 3 Al, 2.8 Å deep: 535.97", "O bonded to 3 Al, 2.8 Å deep: 536.76", "Al bonded to 4 O, 3.0 Å deep: 79.31", "O bonded to 2 Al, 2.5 Å deep: 535.84"], "structure": {"about": "In Å, with z along the outward normal. The atoms with lines are numbered, and the rest of the species and the slab's nearest atoms follow.", "cell_ang": [[14.947, 0.0, 0.0], [-0.473, 14.837, 0.0], [0.0, 0.0, 28.0]], "atoms": ["Hf1 0.00 0.00 0.00", "N2 1.04 1.73 -1.07", "C3 -1.30 1.97 1.84", "N4 -0.19 1.03 1.72", "C5 0.59 3.10 -0.68", "C6 -4.17 -0.38 1.09", "C7 -0.01 0.01 3.99", "O8 0.59 -0.54 -2.44", "Al9 0.74 1.34 -2.97", "C -2.74 -0.90 1.23", "N -1.92 -0.78 0.02", "C -2.39 -1.71 -0.99", "H -4.20 0.69 0.89", "H -4.71 -0.88 0.29", "H -4.72 -0.57 2.02", "H -2.79 -1.96 1.51", "H -2.25 -0.38 2.05", "H -1.66 -1.81 -1.80", "H -2.56 -2.70 -0.55", "H -3.34 -1.40 -1.45", "C 0.59 0.95 2.95", "H -0.06 -1.01 3.60", "H -1.02 0.31 4.27", "H 0.59 0.01 4.90", "H 0.70 1.95 3.38", "H 1.60 0.61 2.71", "H -1.97 1.71 2.68", "H -1.92 1.97 0.94", "H -0.94 2.99 2.01", "C 0.07 -3.49 1.77", "C 0.64 -2.90 0.49", "N 1.17 -1.54 0.62", "C 2.42 -1.50 1.37", "H -0.74 -2.86 2.15", "H 0.83 -3.57 2.55", "H -0.32 -4.49 1.59", "H 1.43 -3.57 0.11", "H -0.14 -2.90 -0.27", "H 2.92 -0.54 1.25", "H 3.12 -2.28 1.02", "H 2.27 -1.68 2.44", "C 1.26 3.72 0.53", "C 2.45 1.49 -0.71", "H 0.76 4.66 0.77", "H 2.31 3.96 0.33", "H 1.21 3.08 1.41", "H 0.74 3.77 -1.53", "H -0.49 3.04 -0.50", "H 3.14 2.21 -1.18", "H 2.61 1.56 0.38", "H 2.77 0.50 -1.05", "H 1.46 -0.98 -2.21", "O -1.07 1.56 -3.06", "O 1.15 3.06 -3.61", "Al 0.06 -1.35 -4.09", "O 2.56 1.01 -3.62", "H 2.59 -2.27 -0.96", "H -1.71 -4.43 -1.25", "H -2.89 0.87 -0.85", "H -1.44 4.52 -1.78", "O 0.25 0.33 -4.98", "H 0.25 -3.23 -2.53", "O -1.68 -0.96 -4.01", "O -3.23 1.72 -1.16", "O -4.39 -1.24 -3.72", "O -0.18 -3.08 -3.38", "O 2.78 -1.93 -1.83", "O -2.21 4.15 -2.21", "H 5.67 3.09 -1.20", "Al 2.78 2.66 -4.19", "O -1.16 -4.94 -1.84", "Al -2.98 -2.10 -4.21", "O 2.00 -1.69 -4.54", "H -3.71 0.13 -3.84", "Al -1.54 0.79 -4.70"]}, "run_times": ["the ground state of a slab in VASP, in PBEsol and then r²SCAN and then HSE06, with its answer to a field (271 atoms): 10,649 s on 16 vCPUs (AMD EPYC).", "a core hole of a slab in VASP, in PBEsol and then r²SCAN and then HSE06, 9 runs (271 atoms): 3,624 to 6,977 s each on 16 vCPUs (AMD EPYC, Intel Xeon)."]}